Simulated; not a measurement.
{"property": "formation energy and charge levels of a defect in a 2D semiconductor or insulator", "host": "monolayer HfS₂ (1T)", "formula": "HfS2", "defect": "vanadium (V) on a site of S", "symbol": "V_S", "series": ["Atoms on a site of S, in monolayer HfS₂, with what is put in changing", "Monolayers with V on the site of an anion, with the host changing"], "method": "Plane-wave PAW DFT in our DFT code, on a free-standing monolayer that repeats only in its plane, with no symmetry and no vibrations. r²SCAN+rVV10 made 108 rough relaxations in a cell of 36 sites at one k-point, from different sites, remade bonds, random moves and net spins, and from the lowest neutral shapes among 120 relaxations in a learned potential. The search had no starts from the learned potential PET-MAD. In 3,051 other cases its starts gave a neutral form over 0.1 eV (4% of a typical gap) below the other first starts' in 1.0%, and such a form of another defect in 2.4%. That test covered only neutral states. r²SCAN+rVV10 relaxed the lowest few at each charge in the main cell of 108 sites at Γ, and HSE06, which has no dispersion here, relaxed the lowest few of those, and each charge's shape at the next. r²SCAN+rVV10 also tried HSE06's lowest. rev-vdW-DF2 relaxed only r²SCAN+rVV10's lowest, or failing that HSE06's. Each of these three functionals has its own lattice, which is held. Forces were brought under 0.025 eV/Å. The charges from −2 to +2 were tried. The screened hybrid is a single point on HSE06's structure. It is r²SCAN with a share of exact exchange that follows the sheet's calculated screening, from 10% at short range to 100% at long range. Spin–orbit coupling is only in the values that name it, which are single points with any moment along the normal. Each listed charge's lowest state in the main cell was tested by our DFT code's search for lower electronic states. A charged cell is corrected to a lone defect by our own form of the dielectric-slab correction (after Komsa and others, Phys. Rev. X 4, 031044), with r²SCAN+rVV10's static polarisabilities and the far atoms' potentials. The large cell has 192 sites.", "lab_check_and_known_error": "This kind missed its lab check for levels, sites and ionisation energies, and passed it for the type of doping. The levels were measured by tunnelling in Mo and W dichalcogenides on substrates, while these sheets are free, and are themselves uncertain by 0.1 to 0.35 eV. With spin–orbit shifts added, HSE06's one-electron levels missed 21 measured depths by 0.30 eV on average (14% of the gap, against a mark of 10%), mostly by being shallower, and ordered 87% of clearly different pairs rightly. Its charge transition levels missed 12 by 0.29 eV (15%), the screened hybrid's by 0.27 (14%), and both ordered only 55% rightly. HSE06 had the measured type of doping in 24 of 26 cases, and the site, shape or spin in 10 of 14, some of them measured on thicker crystals, and two hosts' ionisation energies missed by 3% on average. Before doubtful measurements were set aside those were 25 of 29, 10 of 15 and, for three hosts, 6%. No formation energy was checked against a measurement. In r²SCAN+rVV10, and mostly in Mo and W dichalcogenides, a cell about twice as large moved formation energies and levels by 0.02 eV on average (under 1% of the mean energy or gap), though a shallow carrier's can move by 0.2. In that functional VASP repeated 49 formation energies to 0.02 eV on average (0.7% of their mean size), and 99 levels to under 0.01 eV (0.3% of the gap). In 59 cases from across this kind, a search with three times the starts found an HSE06 state that was over 0.1 eV lower (4% of a typical gap) at 10 of 195 charges, by up to 0.85 eV, though at none in a Mo or W dichalcogenide.", "definitions": "A defect counts as named while its guests stay near their sites and no other atom leaves its own by most of a bond. Other defects of the same atoms, such as swaps, weren't searched in full. Charge transition levels are thermodynamic, between the lowest shapes and spins found at each charge, and include the weakly screened energy of charging a sheet in vacuum. Of the band gaps, only the screened hybrid's and G₀W₀'s have that energy too, so a level just beyond another method's edge (a negative depth) can be inside a free sheet's gap. The screened hybrid's depths can be a few tenths of an eV too large, as its gap is mostly wider than G₀W₀'s and lacks spin–orbit coupling. A substrate or a dielectric would narrow the gap, and make donors and acceptors shallower. A carrier spreads over the cell if its mean weight on the outer half of the atoms is over 60% of that on all. A charge that is only such a carrier isn't counted, and a method that doesn't hold a charge has no value for its levels. A defect that is positive at mid-gap acts as a donor, and one that is negative as an acceptor, while a neutral one may still be a deep trap. There two charges are given where a level lies within 0.1 eV, and a neutral defect's spread carrier counts as given up. The screening length is 2π times the in-plane polarisability. One-electron levels are Kohn–Sham eigenvalues above that method's valence band, aligned by the far atoms with no charge correction. They're among the ten bands on either side of the last filled one, less those that spread over the cell. Without spin or spin–orbit coupling each holds two electrons. HSE06's solid reservoirs have r²SCAN+rVV10's cells, which are scaled to its own minimum unless they hold layers, chains or molecules. In a limit that is rich in one of the host's elements, the monolayer sets the other's, and no further compound is considered. A method in which the monolayer is unstable against its elements has no such limits. Heights count from the bent sheet, and nearest atoms are in Å from the defect's middle, with z along the normal. Moments are Hirshfeld's. A small v is a vacancy.", "notes": ["HSE06 suits metals poorly, so its formation energies that rest on metallic vanadium are less sure, though the levels don't rest on that. In HSE06, r²SCAN+rVV10 and rev-vdW-DF2 that metal has a cohesion of about 3.5, 4.9 and 5.6 eV an atom.", "V_S(0) has a spin that may depend on the cell and its k-point, since carriers spread over the cell.", "At the charge -2, r²SCAN+rVV10 didn't hold a further electron at the defect.", "The charge +3 wasn't tried, and may be stable too."], "host_values": {"lattice_constants_Å": {"HSE06": [3.649], "r²SCAN+rVV10": [3.633], "rev-vdW-DF2": [3.629]}, "bonds_in_HSE06_Å": {"Hf–S": [2.55]}, "band_gap_eV": {"HSE06": 2.18, "screened hybrid": 3.05, "r²SCAN+rVV10": 1.63, "rev-vdW-DF2": 1.22, "r²SCAN+rVV10 with spin–orbit coupling": 1.56, "G₀W₀ from r²SCAN, on HSE06's structure": 3.04}, "valence_band_from_the_vacuum_eV": {"HSE06": -7.06, "screened hybrid": -7.5, "r²SCAN+rVV10": -6.71, "rev-vdW-DF2": -6.52, "r²SCAN+rVV10 with spin–orbit coupling": -6.64}, "static_screening_length_in_r²SCAN+rVV10_Å": 101.8, "carriers_trapped_by_the_perfect_sheet": {"about": "In the same cells and methods, the sheet with no defect was searched for a pair of holes or of electrons that traps itself, from joined atoms and broken bonds, and in HSE06 for a single carrier, from a few distortions. A positive depth means that they are lower trapped than in the band, and a negative one that the state is metastable. No barrier to trapping was calculated, and none of this was checked against a measurement.", "states": [{"carriers": "two holes", "structure_in_HSE06": "Of the host's atoms, these have drawn together: S–S from 3.65 to 2.09 Å. Of the host's atoms, these have drawn apart: Hf–S from 2.55 to 3.66 Å (×2). The sheet bends by 0.2 Å across the cell.", "transition": "(+2/0)", "above_the_valence_band_eV": {"HSE06": -0.27, "screened hybrid": 0.06, "r²SCAN+rVV10": -0.7}}]}, "formation_energy_eV_per_formula_unit": {"HSE06": -5.32, "r²SCAN+rVV10": -5.21, "rev-vdW-DF2": -4.72}}, "formation_energy_when_neutral_eV": {"caution": "Some of these results are doubtful; see the notes after them.", "from non-magnetic bcc V and α-S": {"HSE06": 4.66, "r²SCAN+rVV10": 5.42, "rev-vdW-DF2": 5.41, "r²SCAN+rVV10 in the large cell": 5.5}, "on the two limits": "They are lower bounds, since a guest's own compounds with the host's elements may form first, which can raise them by several eV.", "Hf-rich, with V from non-magnetic bcc V": {"HSE06": 2.0, "r²SCAN+rVV10": 2.81, "rev-vdW-DF2": 3.05}, "S-rich, with V from non-magnetic bcc V": {"HSE06": 4.66, "r²SCAN+rVV10": 5.42, "rev-vdW-DF2": 5.41}, "notes_on_the_results": {"caution": ["A carrier spreads over the cell, so this value depends on the cell's size. In r²SCAN+rVV10 it moves by +0.20 eV from Γ to the zone's boundary."]}}, "charge_with_the_Fermi_level_at_mid_gap": {"HSE06": "+2", "screened hybrid": "+2", "r²SCAN+rVV10": "+2", "rev-vdW-DF2": "+2 or +1"}, "charges_stable_within_the_gap": {"HSE06": [2, 1, 0], "screened hybrid": [2, 1, 0, -1]}, "charge_transition_levels": [{"transition": "(+2/+1)", "from_the_vacuum_eV": {"HSE06": -5.66, "screened hybrid": -5.7, "r²SCAN+rVV10": -5.76, "rev-vdW-DF2": -5.92, "r²SCAN+rVV10 with spin–orbit coupling": -5.75, "r²SCAN+rVV10 in the large cell": -5.75}, "above_the_valence_band_eV": {"HSE06": 1.39, "screened hybrid": 1.8, "r²SCAN+rVV10": 0.95, "rev-vdW-DF2": 0.6, "r²SCAN+rVV10 with spin–orbit coupling": 0.89, "r²SCAN+rVV10 in the large cell": 0.96}, "below_the_conduction_band_eV": {"HSE06": 0.79, "screened hybrid": 1.26, "r²SCAN+rVV10": 0.67, "rev-vdW-DF2": 0.63, "r²SCAN+rVV10 with spin–orbit coupling": 0.68, "r²SCAN+rVV10 in the large cell": 0.67}}, {"transition": "(+1/0)", "caution": "Some of these results are doubtful; see the notes after them.", "from_the_vacuum_eV": {"HSE06": -5.14, "screened hybrid": -5.13, "r²SCAN+rVV10": -5.31, "rev-vdW-DF2": -5.55, "r²SCAN+rVV10 with spin–orbit coupling": -5.3, "r²SCAN+rVV10 in the large cell": -5.29}, "above_the_valence_band_eV": {"HSE06": 1.92, "screened hybrid": 2.37, "r²SCAN+rVV10": 1.4, "rev-vdW-DF2": 0.97, "r²SCAN+rVV10 with spin–orbit coupling": 1.34, "r²SCAN+rVV10 in the large cell": 1.42}, "below_the_conduction_band_eV": {"HSE06": 0.26, "screened hybrid": 0.69, "r²SCAN+rVV10": 0.22, "rev-vdW-DF2": 0.25, "r²SCAN+rVV10 with spin–orbit coupling": 0.22, "r²SCAN+rVV10 in the large cell": 0.21}, "notes_on_the_results": {"caution": ["A carrier spreads over the cell, so this is a shallow, band-like level whose depth is mostly set by the cell's size, above all in the screened hybrid. In r²SCAN+rVV10 it moves by +0.07 eV from Γ to the zone's boundary."]}}, {"transition": "(0/-1)", "caution": "Some of these results are doubtful; see the notes after them.", "from_the_vacuum_eV": {"HSE06": -4.47, "screened hybrid": -4.64}, "above_the_valence_band_eV": {"HSE06": 2.59, "screened hybrid": 2.86}, "below_the_conduction_band_eV": {"HSE06": -0.41, "screened hybrid": 0.2}, "notes_on_the_results": {"caution": ["A carrier spreads over the cell at one of the two charges, so this value depends on the cell's size."]}}], "agreement_of_the_methods": "HSE06, r²SCAN+rVV10 and rev-vdW-DF2 agree on the sign of the formation energy from the elements, and span 0.76 eV, or 14% of the largest. HSE06, screened hybrid, r²SCAN+rVV10 and rev-vdW-DF2 agree on its charge at mid-gap, though a level lies close to there. From the vacuum, the 4 functionals' (+2/+1) levels span 0.26 eV, or 12% of HSE06's gap. From the vacuum, the 4 functionals' (+1/0) levels span 0.42 eV, or 19% of HSE06's gap. From the vacuum, the 2 functionals' (0/-1) levels span 0.17 eV, or 8% of HSE06's gap.", "states": [{"charge": 2, "method": "HSE06", "net_spin_μB": 3, "structure": "One V lies 0.75 Å beyond the sheet's outer plane of atoms, bridging two atoms, with 2 S at 2.44 Å and 3 Hf at 3.12 (×2) and 3.62 Å. A site of S is empty, and around it Hf–Hf is 3.74 and 3.84 (×2) Å, against 3.65 Å in the perfect sheet. The sheet bends by 0.4 Å across the cell.", "largest_moments_μB": ["V 2.95", "Hf -0.05", "S 0.05", "S 0.05"], "Bader_charges_e": ["V +0.72"], "one_electron_levels_in_the_gap_eV": {"HSE06": ["0.39: up, filled, 47% on V, 26% on Hf, 26% on S", "0.94: down, filled, 44% on Hf, 32% on S, 24% on V"], "r²SCAN+rVV10 with spin–orbit coupling": ["0.08: filled", "0.23: filled", "0.68: filled"]}, "charge_correction_eV": 2.09, "nearest_atoms": ["V 0.00 0.73 1.86", "S -1.71 2.31 1.13", "S 1.71 2.30 1.12", "Hf 0.00 -3.00 -0.40", "Hf -1.87 0.35 -0.61", "Hf 1.87 0.35 -0.61", "S 3.43 -0.67 1.13", "S -3.43 -0.67 1.13", "S 1.74 -3.78 1.23", "S -1.74 -3.78 1.22", "Hf 0.00 3.56 -0.40", "S -1.81 -1.85 -1.75", "S 1.81 -1.85 -1.75", "S 0.00 1.46 -1.90"], "next_states_found": [{"higher_by_eV": {"HSE06": 0.14}, "net_spin_μB": 3, "structure": "One V lies 0.79 Å outwards and 1.39 Å sideways from a site of S, with 2 S at 2.45 Å and 3 Hf at 2.86 and 3.90 (×2) Å. The sheet bends by 0.4 Å across the cell."}, {"higher_by_eV": {"HSE06": 0.31}, "net_spin_μB": 5, "structure": "One V lies 1.39 Å from the sheet's middle plane, with 3 S at 2.41 (×2) and 2.53 Å and 3 Hf at 2.84 (×2) and 3.03 Å. A site of S is empty, and around it Hf–Hf is 3.99 (×2) and 4.42 Å, against 3.65 Å in the perfect sheet. The sheet bends by 0.2 Å across the cell."}]}, {"charge": 1, "method": "HSE06", "net_spin_μB": 4, "structure": "One V lies 0.54 Å outwards and 1.21 Å sideways from a site of S, with 2 S at 2.53 Å and 4 Hf at 2.96 (×2), 3.64 and 3.85 Å. The sheet bends by 0.3 Å across the cell.", "largest_moments_μB": ["V 3.30", "Hf 0.13", "Hf 0.13", "S 0.06", "S 0.06"], "Bader_charges_e": ["V +0.48"], "one_electron_levels_in_the_gap_eV": {"HSE06": ["0.01: up, filled, 46% on V, 45% on S, 9% on Hf", "0.14: up, filled, 66% on V, 22% on S, 12% on Hf", "0.41: up, filled, 65% on V, 21% on S, 14% on Hf", "0.66: up, filled, 71% on V, 19% on S, 9% on Hf", "1.36: up, filled, 52% on V, 26% on Hf, 22% on S", "1.07: down, filled, 46% on Hf, 32% on S, 22% on V"], "r²SCAN+rVV10 with spin–orbit coupling": ["0.06: filled", "0.21 (×2): filled", "0.59: filled", "0.78: filled", "1.33: filled"]}, "charge_correction_eV": 0.55, "nearest_atoms": ["V -0.01 0.61 1.68", "S -1.71 2.40 1.14", "S 1.71 2.39 1.15", "Hf 0.01 -2.74 -0.23", "Hf -1.85 0.45 -0.62", "Hf 1.86 0.45 -0.60", "S -3.46 -0.54 1.13", "S 3.49 -0.55 1.13", "S -1.77 -3.64 1.29", "S 1.80 -3.64 1.29", "Hf 0.01 3.64 -0.34", "S 0.01 1.59 -1.92", "S 1.83 -1.76 -1.73", "S -1.81 -1.76 -1.73"], "next_states_found": [{"higher_by_eV": {"HSE06": 0.14}, "net_spin_μB": 2, "structure": "One V lies 0.70 Å beyond the sheet's outer plane of atoms, bridging two atoms, with 2 S at 2.43 Å and 3 Hf at 3.08 (×2) and 3.58 Å. A site of S is empty, and around it Hf–Hf is 3.72 and 3.84 (×2) Å, against 3.65 Å in the perfect sheet. The sheet bends by 0.3 Å across the cell. Its moments are opposed (a broken-symmetry state), so this isn't a true gap between multiplets."}, {"higher_by_eV": {"HSE06": 0.28}, "net_spin_μB": 2, "structure": "One V lies 0.73 Å outwards and 1.36 Å sideways from a site of S, with 2 S at 2.45 Å and 3 Hf at 2.84 and 3.83 (×2) Å. The sheet bends by 0.4 Å across the cell. Its moments are opposed (a broken-symmetry state), so this isn't a true gap between multiplets."}]}, {"charge": 0, "method": "HSE06", "net_spin_μB": 3, "structure": "One V lies 0.54 Å outwards and 1.24 Å sideways from a site of S, with 2 S at 2.52 Å and 4 Hf at 2.92, 2.94, 3.59 and 3.87 Å. The sheet bends by 0.3 Å across the cell.", "largest_moments_μB": ["V 3.28", "Hf 0.10", "Hf 0.10", "S 0.06", "S 0.05"], "Bader_charges_e": ["V +0.45"], "electrons_spread_over_the_cell": 1, "one_electron_levels_in_the_gap_eV": {"HSE06": ["0.14: up, filled, 67% on V, 22% on S, 10% on Hf", "0.36: up, filled, 64% on V, 22% on S, 14% on Hf", "0.63: up, filled, 71% on V, 20% on S, 10% on Hf", "1.33: up, filled, 52% on V, 26% on Hf, 21% on S", "1.02: down, filled, 46% on Hf, 32% on S, 22% on V"], "r²SCAN+rVV10 with spin–orbit coupling": ["0.03: filled", "0.19 (×2): filled", "0.58: filled", "0.73: filled", "1.29: filled"]}, "nearest_atoms": ["V -0.53 -0.32 1.70", "S -1.21 -2.68 1.17", "S -2.92 0.31 1.18", "Hf 2.37 1.39 -0.21", "Hf -1.30 1.39 -0.56", "Hf 0.53 -1.81 -0.59", "S 2.21 -2.73 1.15", "S -1.27 3.32 1.16", "S 4.05 0.30 1.32", "S 2.27 3.39 1.31", "Hf -3.12 -1.79 -0.31", "S -1.38 -0.78 -1.90", "S 0.61 2.47 -1.70", "S 2.43 -0.68 -1.70"], "next_states_found": [{"higher_by_eV": {"HSE06": 0.09}, "net_spin_μB": 1, "structure": "One V lies 0.68 Å beyond the sheet's outer plane of atoms, bridging two atoms, with 2 S at 2.41 Å and 3 Hf at 3.03 (×2) and 3.50 Å. A site of S is empty, and around it Hf–Hf is 3.67 and 3.84 (×2) Å, against 3.65 Å in the perfect sheet. The sheet bends by 0.3 Å across the cell. Its moments are opposed (a broken-symmetry state), so this isn't a true gap between multiplets."}, {"higher_by_eV": {"HSE06": 0.3}, "net_spin_μB": 5, "structure": "One V lies 0.44 Å beyond the sheet's outer plane of atoms, with 2 S at 2.48 Å and 4 Hf at 2.83 (×2), 3.30 and 3.91 Å. A site of S is empty, and around it Hf–Hf is 3.65 Å, against 3.65 Å in the perfect sheet. The sheet bends by 0.2 Å across the cell."}]}, {"charge": -1, "method": "HSE06", "net_spin_μB": 4, "structure": "One V lies 0.48 Å beyond the sheet's outer plane of atoms, with 2 S at 2.46 Å and 3 Hf at 2.78 (×2) and 3.21 Å. A site of S is empty, and around it Hf–Hf is 3.47 and 3.63 (×2) Å, against 3.65 Å in the perfect sheet. The sheet bends by 0.2 Å across the cell.", "largest_moments_μB": ["V 3.23", "Hf 0.18", "Hf 0.18", "S 0.08", "S 0.08"], "Bader_charges_e": ["V +0.31"], "one_electron_levels_in_the_gap_eV": {"HSE06": ["0.28: up, filled, 60% on V, 24% on S, 16% on Hf", "1.09: up, filled, 53% on V, 23% on Hf, 23% on S", "1.18 (×2): up, filled, 52% on V, 24% on Hf, 24% on S", "1.35: up, filled, 51% on V, 25% on Hf, 24% on S", "0.97: down, filled, 48% on Hf, 31% on S, 21% on V", "1.78: down, filled, 54% on Hf, 36% on S, 9% on V"]}, "charge_correction_eV": 0.4, "nearest_atoms": ["V -0.64 -0.37 1.72", "S -1.09 -2.76 1.32", "S -2.93 0.44 1.32", "Hf 2.43 1.41 -0.10", "Hf 0.56 -1.68 -0.41", "Hf -1.18 1.33 -0.41", "Hf -2.88 -1.67 -0.16", "S 4.18 0.33 1.38", "S 2.38 3.45 1.38", "S -1.19 3.41 1.23", "S 2.36 -2.73 1.23", "S 2.51 -0.63 -1.61", "S 0.71 2.49 -1.61", "S -1.29 -0.74 -1.92"]}], "lowest_neutral_shapes_of_the_search": [{"method": "r²SCAN+rVV10, roughly, in the small cell", "above_the_lowest_eV": 0.0, "net_spin_μB": 3, "structure": "One V lies 0.51 Å outwards and 1.27 Å sideways from a site of S, with 2 S at 2.48 and 2.52 Å and 4 Hf at 2.87, 2.90, 3.55 and 3.87 Å."}, {"method": "r²SCAN+rVV10, roughly, in the small cell", "above_the_lowest_eV": 0.01, "net_spin_μB": 5, "structure": "One V lies 0.36 Å outwards and 1.22 Å sideways from a site of S, with 2 S at 2.52 and 2.55 Å and 4 Hf at 2.77, 2.79, 3.46 and 3.61 Å."}, {"method": "r²SCAN+rVV10, roughly, in the small cell", "above_the_lowest_eV": 0.08, "net_spin_μB": 1, "structure": "One V lies 0.62 Å beyond the sheet's outer plane of atoms, bridging two atoms, with 2 S at 2.37 Å and 3 Hf at 2.93, 2.99 and 3.30 Å. A site of S is empty, and around it Hf–Hf is 3.62, 3.82 and 3.84 Å, against 3.63 Å in the perfect sheet."}, {"method": "r²SCAN+rVV10, roughly, in the small cell", "above_the_lowest_eV": 0.09, "net_spin_μB": 5, "structure": "One V lies 0.37 Å outwards and 0.77 Å sideways from a site of S, with 3 Hf at 2.69 and 3.00 (×2) Å and 2 S at 2.79 Å. The sheet bends by 0.1 Å across the cell."}], "run_times": ["r²SCAN+rVV10 single point in our DFT code (36 atoms): 14 s on 4 vCPUs (AMD EPYC).", "r²SCAN+rVV10 rough relaxations of the search, up to eight in turn, in our DFT code, 22 runs (36 atoms): 72 to 2,698 s each on 4 vCPUs (AMD EPYC 9755).", "relaxations with a learned potential, and not DFT (36 atoms): 11 s on one shared H100.", "r²SCAN+rVV10 single point in our DFT code, 5 runs (108 atoms): 43 to 383 s each on 16 vCPUs (AMD EPYC, AMD EPYC 9755).", "r²SCAN+rVV10 relaxation in our DFT code, 25 runs (108 atoms): 293 to 1,000 s each on 16 vCPUs (AMD EPYC 9755, Intel Xeon 6975P-C).", "HSE06 single point in our DFT code (108 atoms): 17 s on one H200.", "HSE06 relaxation in our DFT code, 17 runs (108 atoms): 19 to 46 s each on one H100.", "HSE06 search for a lower electronic state in our DFT code, 5 runs (108 atoms): 50 to 87 s each on one H100.", "r²SCAN+rVV10 search for a lower electronic state in our DFT code, 5 runs (108 atoms): 548 to 1,013 s each on 16 vCPUs (AMD EPYC 9755).", "screened hybrid single point in our DFT code (108 atoms): 38 s on one H200.", "screened hybrid single point with a search for a lower electronic state in our DFT code, 4 runs (108 atoms): 127 to 213 s each on one H100.", "rev-vdW-DF2 single point in our DFT code (108 atoms): 30 s on 16 vCPUs (AMD EPYC).", "rev-vdW-DF2 relaxation with a search for a lower electronic state in our DFT code, 4 runs (108 atoms): 387 to 975 s each on 16 vCPUs (AMD EPYC 9755).", "r²SCAN+rVV10 spin–orbit single point in our DFT code (108 atoms): 22 s on one H100.", "r²SCAN+rVV10 spin–orbit single point with a search for a lower electronic state in our DFT code, 3 runs (108 atoms): 43 to 63 s each on one H100.", "r²SCAN+rVV10 single point in our DFT code (192 atoms): 13 s on one H200.", "r²SCAN+rVV10 relaxation in our DFT code, 3 runs (192 atoms): 31 to 37 s each on one H100."]}